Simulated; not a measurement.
{"formula": "MnTiWO6", "space_group": "P-31c", "property": "magnetic ground state among collinear orders", "method": {"name": "r²SCAN+U (U = 1.7 eV on Mn, 1.4 eV on Ti and 3 eV on W)", "program": "dft", "known_error": "On oxides and halides with a U in our tests, it told rightly whether a magnet has a net moment or is an antiferromagnet in 158 of 184, missed measured ordered moments by 0.3 μB on average, and gave an order to 10 of 11 that really have none. Its competing phases and elements may have used one too. Put on one zero, their energies agreed within 0.13 meV per atom in nine of ten, but about one magnetic run in fifty ended in another state."}, "notes": ["The moments are spins alone, and a site's is that within a sphere whose radius is about 0.4 of its atom's shortest bond.", "The values with spin–orbit coupling rest on a further run, with no atom moved and the spins started along c. All the others leave it out.", "In our tests on oxides of divalent Mn or Ni, the gap in r²SCAN with a U was mostly too narrow, by up to 1.8 eV."], "caution": "Some of these results are doubtful; see the notes after them.", "values": {"magnetic_order": "antiferromagnetic", "kind_of_order_is_decided_in_this_method": true, "net_moment_μB_per_formula_unit": 0.0, "site_moments_μB": {"Mn": [4.28, -4.28]}, "with_spin_orbit": {"sizes_of_spin_moments_μB": {"Mn": 4.28}}, "without_it_on_the_same_k_points": {"sizes_of_spin_moments_μB": {"Mn": 4.28}}, "list_of_orders": [{"order": "the ground state's order (spins opposed in all of the Mn–Mn pairs at 4.59 Å and none at 5.08 Å)", "energy_meV_per_magnetic_atom": -5.2}, {"order": "spins opposed in none of the Mn–Mn pairs at 4.59 Å and 2/3 at 5.08 Å", "energy_meV_per_magnetic_atom": -3.7}, {"order": "spins opposed in half of the Mn–Mn pairs at 4.59 Å and 2/3 at 5.08 Å", "energy_meV_per_magnetic_atom": -2.7}, {"order": "spins opposed in half of the Mn–Mn pairs at 4.59 Å and none at 5.08 Å", "energy_meV_per_magnetic_atom": -2.6}, {"order": "parallel spins", "energy_meV_per_magnetic_atom": 0}]}, "structure": {"cell": {"a": 5.079, "c": 9.189}, "sites": [["Mn", "2b", 0, 0, 0], ["Ti", "2c", "1/3", "2/3", 0.25], ["W", "2d", "2/3", "1/3", 0.25], ["O", "12i", 0.006, 0.3613, 0.6363]], "relaxed_in": "r²SCAN+U (U = 1.7 eV on Mn, 1.4 eV on Ti and 3 eV on W)", "starting_structure": "a calculated one from the Alexandria database"}, "ground_state": {"method": "r²SCAN+U", "program": "dft", "energy_above_hull_meV_per_atom": 61}, "notes_on_the_results": {"notes": ["By their coarse meshes of k-points, the list's energies can be several meV off.", "Spins are opposed in all of the Mn–Mn pairs at 4.59 Å and in none at 5.08 Å. The spins form alternating (001) layers, 4.6 Å apart.", "This is the lowest state found from seven collinear starts. The list's distances and energies, per Mn, are from rougher runs with fewer k-points, on the structure relaxed from parallel spins. With the full k-points, and relaxed only where that promised a gain, this state lies 5.2 meV per Mn below parallel spins. Relaxing this order promised next to no gain, so its structure is the one to which the parallel start relaxed. The list leaves out further states, from −1.8 up."]}}